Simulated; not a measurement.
{"formula": "TbPt4In", "space_group": "F-43m", "property": "plasma frequency and Fermi velocity", "method": {"name": "r²SCAN", "program": "Our DFT code and BoltzTraP2 26.3.1", "known_error": "In our tests on 28 metals, its plasma frequencies missed the measured ones by 13% in the median and were mostly too high, most of all in the magnets Fe and FeSn, at 1.7 and 2.6 times the measured."}, "notes": ["BoltzTraP2 interpolated the bands from 72 irreducible k-points. The sums over the Fermi surface are at 300 K, without spin–orbit coupling. The plasma frequency is Drude's, unscreened. All electrons are taken to have one mean free path λ, which isn't calculated. Correlations that make electrons heavier are left out.", "The remaining notes are on the crystal's structure and ground state.", "Tb is calculated as trivalent, with its 4f electrons held in the core, so their moment and levels are left out. Its PAW file is pslibrary's, regenerated with an added f projector that was set by agreement with VASP.", "The ground state's values with spin–orbit coupling are our DFT code's without it, plus the changes that VASP finds in r²SCAN, since our DFT code can't add it with our PAW files that hold 4f electrons in the core."], "values": {"plasma_frequency_eV": 3.7, "rms_fermi_velocity_1e5_m_per_s": 4.06, "resistivity_times_mean_free_path_1e-16_ohm_m2": 15.2}, "structure": {"cell": {"a": 7.589}, "sites": [["Tb", "4a", 0, 0, 0], ["Pt", "16e", 0.6246, 0.6246, 0.6246], ["In", "4c", 0.25, 0.25, 0.25]], "relaxed_in": "r²SCAN", "starting_structure": "a calculated one from the Materials Project"}, "ground_state": {"method": "r²SCAN", "program": "our DFT code", "energy_above_hull_meV_per_atom": 45, "magnetic_order_without_4f_moments": "none"}, "notes_on_the_results": {"notes": ["On their own k-mesh, these sums have 0.58 states per eV and atom at the Fermi level."]}, "run_times": {"this_property": ["Our DFT code, r²SCAN single point with band energies, 3 runs (6 atoms, 432 k-points): from 11 s (bands at 35 k-points) to 26 s (bands at 320 k-points) on 4 vCPUs (AMD EPYC), summing to 48 s.", "BoltzTraP2, band interpolation and Boltzmann transport, 2 runs (6 atoms, 3 bands): 4 s (35 irreducible k-points) and 4 s (72 irreducible k-points) on 4 vCPUs (AMD EPYC).", "Together these used 3.7 vCPU-minutes."]}}